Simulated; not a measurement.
{"formula": "TaNb12In3", "space_group": "Pmmm", "property": "plasma frequency and Fermi velocity", "method": {"name": "r²SCAN", "program": "The DFT code and BoltzTraP2 26.3.1", "known_error": "In our tests on 28 metals, its plasma frequencies missed the measured ones by 13% in the median and were mostly too high, most of all in the magnets Fe and FeSn, at 1.7 and 2.6 times the measured."}, "notes": ["BoltzTraP2 interpolated the bands from 2119 irreducible k-points. The sums over the Fermi surface are at 300 K, without spin–orbit coupling. The plasma frequency is Drude's, unscreened. All electrons are taken to have one mean free path λ, which isn't calculated. Correlations that make electrons heavier are left out."], "values": {"plasma_frequency_eV": 2.82, "rms_fermi_velocity_1e5_m_per_s": 2.31, "resistivity_times_mean_free_path_1e-16_ohm_m2": 15.8, "lowest_plasma_frequency_eV": 2.69, "highest_plasma_frequency_eV": 2.92, "resistivity_times_mean_free_path_along_best_axis_1e-16_ohm_m2": 14.7, "resistivity_times_mean_free_path_along_worst_axis_1e-16_ohm_m2": 18.1}, "structure": {"cell": {"a": 5.279, "b": 5.327, "c": 10.583}, "sites": [["Ta", "1a", 0, 0, 0], ["Nb", "2k", 0.2417, 0.5, 0], ["Nb", "2l", 0.2473, 0.5, 0.5], ["Nb", "2s", 0.5, 0, 0.1215], ["Nb", "2s", 0.5, 0, 0.3742], ["Nb", "4u", 0, 0.2428, 0.2461], ["In", "1c", 0, 0, 0.5], ["In", "2t", 0.5, 0.5, 0.2497]], "relaxed_in": "r²SCAN", "starting_structure": "a calculated one from the Alexandria database"}, "ground_state": {"method": "r²SCAN", "program": "dft", "energy_above_hull_meV_per_atom": 4, "magnetic_order": "none"}, "notes_on_the_results": {"notes": ["The plasma frequency is 2.92 eV along a, 2.85 along c and 2.69 along b, with a root mean square of 2.82. On their own k-mesh, these sums have 1.06 states per eV and atom at the Fermi level.", "The resistivity times λ is 14.7 × 10⁻¹⁶ Ω m² along a, 14.9 along c and 18.1 along b, with a harmonic mean of 15.8."]}, "run_times": {"this_property": ["r²SCAN single point with band energies, 11 runs (16 atoms, 144 k-points): from 7 s (bands at 56 k-points) to 48 s (bands at 320 k-points) on 16 vCPUs, summing to 6.5 min.", "BoltzTraP2, band interpolation and Boltzmann transport, 5 runs (16 atoms, 12 bands): from 3 s (56 irreducible k-points) to 31 s (2,119 irreducible k-points) on 4 vCPUs (AMD EPYC), summing to 50 s.", "Together these used 1.8 vCPU-hours."]}}